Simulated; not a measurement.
{"formula": "SiPBr", "space_group": "Pmn2_1", "property": "Bader charges", "method": {"name": "r²SCAN+rVV10, with Bader's analysis of the density", "program": "our DFT code", "known_error": "In our tests on over 100 crystals, our DFT code's and VASP's mean charges of an element differed by 0.01 e in the median, and by about 0.3 e at most, in perchlorates, where our DFT code's match a calculation with all the electrons."}, "notes": ["A Bader charge is not an oxidation state: in a salt it's usually smaller, and in an alloy it also counts how the atoms share the space.", "Our own script averages the atoms' charges, and gives any maximum of the density on a bond between two like atoms of a non-metal or metalloid to those atoms.", "The remaining notes are on the crystal's structure and ground state.", "The gap in r²SCAN+rVV10 is typically 20 to 30% too narrow, by our tests."], "structure": {"cell": {"a": 3.59, "b": 7.677, "c": 5.268}, "sites": [["Si", "2a", 0, 0.109, 0], ["P", "2a", 0, 0.8669, 0.2403], ["Br", "2a", 0, 0.3599, 0.2118]], "relaxed_in": "r²SCAN+rVV10", "starting_structure": "a calculated one from the Alexandria database"}, "values": {"mean_charges_e": {"Si": 2.19, "P": -1.52, "Br": -0.67}, "mean_basin_volumes_Å3": {"Si": 8.5, "P": 29.6, "Br": 34.6}}, "ground_state": {"method": "r²SCAN+rVV10", "program": "our DFT code", "energy_above_hull_meV_per_atom": 13, "magnetic_order": "none"}, "notes_on_the_results": {"notes": ["The remaining notes are on the crystal's structure and ground state.", "The crystal's relaxation began in space group P2_1 with 6 atoms in the primitive cell, and ended within 0.03 Å of the higher symmetry of space group Pmn2_1."]}, "run_times": {"this_property": ["Our DFT code, r²SCAN+rVV10 single point with Bader charges (6 atoms, 280 k-points): 21 s on 4 vCPUs (Intel Xeon)."]}}